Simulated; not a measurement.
{"formula": "LaPaS3", "space_group": "Pnma", "property": "relaxed structure and formation energy", "method": {"name": "r²SCAN", "program": "dft", "known_error": "On compounds of Pa to Cm in our tests, with or without rVV10, it missed over 50 measured formation enthalpies by 0.07 to 0.08 eV per atom and 147 volumes by 2.2% on average. Its competing phases and elements may have used any of our builds. Put on one zero, their energies agreed within 0.13 meV per atom in nine of ten, but about one magnetic run in fifty ended in another state."}, "notes": ["A learned potential took the relaxation's first steps, and DFT finished it. No distortion of lower symmetry was looked for, except any that an order of spins or orbitals brings, so the crystal may be unstable against one.", "The hull is built from a list of measured and predicted phases of these elements, in the same method. Most of those were relaxed by a learned potential and then loosely by DFT, which in a few left the potential's cell as it was.", "In our tests the cohesive energies of Th to Cm missed by up to 1 eV per atom.", "A label such as S1 counts that element's sites, in the structure's order.", "Our list of phases has no other structure of this formula, so none was compared.", "Few compounds of Pa have been made, so a missing competing phase is likelier than usual.", "A partly filled 5f shell has several states in r²SCAN, and a calculation can end in one that is up to 0.1 eV per atom above the lowest, with another gap and another ranking of the magnetic orders.", "The moments on protactinium are the spins alone, without the orbital moment, which opposes the spin and is usually as large or larger. The real moments on protactinium, and their order, may be quite different, or they may vanish.", "Protactinium has no stable isotope, so this crystal is radioactive.", "r²SCAN can give a metal moments that are too large, or that the real one lacks, and can choose the wrong order."], "caution": "Some of these results are doubtful; see the notes after them.", "structure": {"cell": {"a": 7.54, "b": 4.049, "c": 15.644}, "sites": [["La", "4c", 0.1106, 0.25, 0.2024], ["Pa", "4c", 0.2575, 0.25, 0.9582], ["S", "4c", 0.0107, 0.25, 0.4014], ["S", "4c", 0.1704, 0.25, 0.7817], ["S", "4c", 0.3735, 0.25, 0.5653]], "relaxed_in": "r²SCAN", "before_relaxation": {"source": "a calculated one from the Alexandria database", "space_group": "Pnma", "cell": {"a": 7.453, "b": 4.007, "c": 15.669}, "sites": [["La", "4c", 0.1161, 0.25, 0.2014], ["Pa", "4c", 0.2593, 0.25, 0.9584], ["S", "4c", 0.0082, 0.25, 0.4015], ["S", "4c", 0.1694, 0.25, 0.7846], ["S", "4c", 0.3736, 0.25, 0.5644]]}}, "values": {"formation_energy_eV_per_atom": -2.203, "energy_above_hull_meV_per_atom": 22, "cohesive_energy_eV_per_atom": 6.04, "band_gap_eV": 0.0, "states_at_fermi_level_per_eV_per_atom": 0.13, "unenhanced_sommerfeld_coefficient_mJ_per_K2_per_mol_of_atoms": 0.3, "density_g_per_cm3": 6.48, "volume_Å3_per_atom": 23.88, "magnetic_order": "antiferromagnetic", "kind_of_order_is_decided_in_this_method": true, "net_moment_μB_per_formula_unit": 0.0, "formation_energy_with_spin_orbit_eV_per_atom": -2.2, "band_gap_with_spin_orbit_eV": 0.0, "states_at_fermi_level_with_spin_orbit_per_eV_per_atom": null, "dimensions_of_bonding": 3, "is_polar": false, "nearest_neighbours_Å": {"Pa–S": 2.81, "La–S": 2.89}, "neighbours": {"La": "8 S at 2.89 to 3.43 Å", "Pa": "7 S at 2.81 to 2.92 Å", "S1": "3 Pa (2 at 2.82 and 1 at 2.91 Å) and 2 La at 3.20 and 3.43 Å", "S2": "1 Pa at 2.84 Å and 4 La (2 at 2.89 and 2 at 2.94 Å)", "S3": "3 Pa (2 at 2.81 and 1 at 2.92 Å) and 2 La at 2.95 Å"}, "shortest_distances_of_other_pairs_Å": {"La–Pa": 3.98}, "lowest_mixture_of_other_formulas": [{"formula": "La2PaS5", "space_group": "Pnma", "share_of_atoms": 0.8, "formation_energy_eV_per_atom": -2.348, "structure_is_by_analogy": true}, {"formula": "PaS", "space_group": "Fm-3m", "share_of_atoms": 0.2, "formation_energy_eV_per_atom": -1.733, "structure_is_by_analogy": true}], "energy_above_that_mixture_meV_per_atom": 22}, "notes_on_the_results": {"notes": ["The values with spin–orbit coupling rest on a further run, with no atom moved and the spins started along c. All the others leave it out. With Pa to Cm we haven't tested the coupling's effect on the formation energy against measurement, and it can differ much between functionals and between programs. The states vary steeply with energy near the Fermi level, so their average can be far from the density at that level itself.", "The states at the Fermi level are averaged over about 0.1 eV. Its bands overlap so little that this average may be what gives it most of them, so they and the Sommerfeld coefficient are only rough.", "Through its 8 S, La shares faces with 4 La and 1 Pa, edges with 4 Pa, and corners with 4 La and 5 Pa. Through its 7 S, Pa shares a face with 1 La, edges with 4 La and 6 Pa, and corners with 5 La.", "The formation energy is relative to double hcp La, tetragonal Pa and orthorhombic S₈.", "It has no gap, as the valence and conduction bands overlap, by at least 0.07 eV. r²SCAN puts the filled 5f levels of protactinium too high and the empty ones too low, which can close a gap.", "With spin–orbit coupling it has no gap, as the valence and conduction bands overlap by at least 0.12 eV. Without it there is none, as they overlap by at least 0.07 eV. The two overlaps come from different k-points, so a change in them needn't all be the coupling's.", "Its bands, in r²SCAN, touch or overlap only slightly, and that functional can close a real gap."]}, "run_times": {"relaxation_and_ground_state": ["The learned potential PET-MAD, first guess at the structure, which DFT may not use (20 atoms): 15 s on 4 vCPUs (Intel Xeon).", "r²SCAN single point, 2 runs (20 atoms): 32 s (24 k-points, spin-polarised) and 44 s (80 k-points, light settings) on 4 vCPUs (Intel Xeon).", "r²SCAN single point, 14 runs (spin-polarised): from 16 s (20 atoms, 96 k-points, light settings) to 77 s (40 atoms, 48 k-points, light settings) on 16 vCPUs (Intel Xeon), summing to 9.9 min.", "r²SCAN relaxation, 2 runs (20 atoms, spin-polarised): 53 s (100 k-points, 7 steps) and 72 s (80 k-points, 6 steps) on 16 vCPUs (Intel Xeon).", "r²SCAN single point with band energies, 2 runs (20 atoms, 180 k-points, spin-polarised): 3.4 min (bands at 112 k-points) and 3.7 min (bands at 15 k-points) on 16 vCPUs (Intel Xeon).", "r²SCAN single point with density of states (20 atoms, 40 k-points, 320-point k-mesh for the density of states, spin-polarised): 71 s on 16 vCPUs (Intel Xeon).", "r²SCAN+SOC single point with density of states (20 atoms, 40 k-points, 320-point k-mesh for the density of states): 3.9 min on 16 vCPUs (Intel Xeon).", "r²SCAN+SOC single point with band energies (20 atoms, 40 k-points, bands at 13 k-points): 2.4 min on 16 vCPUs (Intel Xeon).", "Together these used 7.2 vCPU-hours."]}}